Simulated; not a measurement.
{"formula": "LaYCo2O6", "space_group": "Pmc2_1", "property": "band gap", "method": {"name": "HSE06, without phonons or spin–orbit coupling, but for the values that name the coupling", "program": "dft", "known_error": "In our tests on eight compounds of Cr, Fe, Co or Ni without moments, HSE06's gap was always wider than the measured one, by 0.5 to 2.3 eV, about as much as it lay above plain r²SCAN's."}, "notes": ["If this gap lies between the filled and the empty d levels of Co, HSE06 may overstate it, since in pyrite it sets such levels over 1 eV farther apart than GW does (Zhang and Jiang, 2021, Front. Chem. 9, 747972).", "HSE06's band edges were sought on its k-mesh, at points where the ground state's bands lie at or near their edges, and where its own levels pointed to a narrower gap. So a place that symmetry doesn't fix is usually taken from those bands, and is only rough.", "Coordinates of k are in the reciprocal axes of the conventional cell."], "structure": {"cell": {"a": 7.542, "b": 5.286, "c": 5.366}, "sites": [["La", "2a", 0, 0.2429, 0], ["Y", "2b", 0.5, 0.2622, 0.0927], ["Co", "4c", 0.2578, 0.2476, 0.5378], ["O", "2a", 0, 0.3101, 0.5401], ["O", "2b", 0.5, 0.1598, 0.5126], ["O", "4c", 0.2227, 0.0449, 0.2428], ["O", "4c", 0.3026, 0.4593, 0.8261]], "relaxed_in": "r²SCAN+U (U = 2.3 eV on Co)", "starting_structure": "a guess, made by putting other elements into another crystal's structure, and relaxing or resizing it with learned potentials"}, "values": {"band_gap_eV": 2.99, "gap_type": "direct", "valence_top_at": "near k = (0.33, 0, 0)", "conduction_bottom_at": "near k = (0.33, 0, 0)", "least_direct_gap_eV": 2.99, "band_gap_with_spin_orbit_eV": 2.99}, "ground_state": {"method": "r²SCAN+U", "program": "dft", "energy_above_hull_meV_per_atom": 27, "band_gap_eV": 1.77, "magnetic_order": "none"}, "notes_on_the_results": {"notes": ["The conduction bands are as low at Γ, to within 0.01 eV.", "Spin–orbit coupling doesn't change the gap in r²SCAN on this structure, and so is taken not to change HSE06's.", "The remaining notes are on the crystal's structure and ground state.", "Another structure of this formula, one built by analogy with a form of LaNdCo₂O₆, in space group Pmc2_1, which starts out like the crystal and relaxes to a lower minimum, lies 8 meV per atom below the crystal."]}, "run_times": {"this_property": ["HSE06 single point with band energies (20 atoms, 54 k-points, bands at 9 k-points): 38 s on 16 vCPUs (AMD EPYC).", "r²SCAN single point, 2 runs (20 atoms): 18 s (54 k-points) and 40 s (200 k-points) on 4 vCPUs (AMD EPYC).", "r²SCAN single point with band energies, 2 runs (20 atoms, 96 k-points): 18 s (bands at 126 k-points) and 20 s (bands at 40 k-points) on 16 vCPUs (AMD EPYC).", "r²SCAN+SOC single point with band energies (20 atoms, 72 k-points, with a search for the band edges over many further k-points): 48 s on 16 vCPUs (AMD EPYC).", "Together these used 37 vCPU-minutes.", "Of these, the runs added for a hybrid functional (methods run: HSE06) used 10 vCPU-minutes.", "Of these, the runs added for a study of the band edges with spin–orbit coupling (methods run: r²SCAN, r²SCAN+SOC) used 27 vCPU-minutes.", "A calculation may also rest on runs that weren't added for it."]}}